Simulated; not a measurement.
{"formula": "Ac2CuGaO6", "space_group": "P4/mmm", "property": "magnetic ground state among collinear orders", "method": {"name": "r²SCAN", "program": "dft", "known_error": "On insulators without a U in our tests, it told rightly whether a magnet has a net moment or is an antiferromagnet in 124 of 135, missed measured ordered moments by 0.4 μB on average, and gave an order to 9 of 22 that really have none."}, "notes": ["The moments are spins alone, and a site's is that within a sphere whose radius is about 0.4 of its atom's shortest bond.", "A label such as O3 counts that element's sites, in the structure's order.", "The values with spin–orbit coupling rest on a further run, with no atom moved and the spins started along c. All the others leave it out."], "caution": "Some of these results are doubtful; see the notes after them.", "values": {"magnetic_order": "antiferromagnetic", "kind_of_order_is_decided_in_this_method": true, "net_moment_μB_per_formula_unit": 0.0, "site_moments_μB": {"Cu": [0.75, -0.75], "O3": [0.08, -0.08]}, "with_spin_orbit": {"sizes_of_spin_moments_μB": {"Cu": 0.75}}, "without_it_on_the_same_k_points": {"sizes_of_spin_moments_μB": {"Cu": 0.76}}, "list_of_orders": [{"order": "the ground state's order (spins opposed in all of the Cu–Cu pairs at 3.93 Å and none at 7.85 Å)", "energy_meV_per_magnetic_atom": -141}, {"order": "spins opposed in all of the Cu–Cu pairs at 3.93 Å and all at 7.85 Å", "energy_meV_per_magnetic_atom": -139}, {"order": "spins opposed in half of the Cu–Cu pairs at 3.93 Å and none at 7.85 Å (0.5 μB on Cu)", "energy_meV_per_magnetic_atom": -47}, {"order": "spins opposed in half of the Cu–Cu pairs at 3.93 Å and all at 7.85 Å (0.5 μB on Cu)", "energy_meV_per_magnetic_atom": -45}, {"order": "parallel spins (0.3 μB on Cu)", "energy_meV_per_magnetic_atom": 0}]}, "structure": {"cell": {"a": 3.933, "c": 7.851}, "sites": [["Cu", "1a", 0, 0, 0], ["Ga", "1b", 0, 0, 0.5], ["Ac", "2h", 0.5, 0.5, 0.2458], ["O", "2e", 0, 0.5, 0.5], ["O", "2f", 0, 0.5, 0], ["O", "2g", 0, 0, 0.2485]], "relaxed_in": "r²SCAN", "starting_structure": "a calculated one from the Alexandria database"}, "ground_state": {"method": "r²SCAN", "program": "dft", "energy_above_hull_meV_per_atom": 8}, "notes_on_the_results": {"notes": ["By their coarse meshes of k-points, the list's energies can be several meV off.", "Spins are opposed in all of the Cu–Cu pairs at 3.93 Å and in none at 5.56 Å. The spins form alternating (110) layers, 2.8 Å apart. The pairs that O bridges at over 140° are Cu–O–Cu at 3.93 Å (180°), all opposed.", "This is the lowest state found from eight collinear starts. The list's distances and energies, per Cu, are from rougher runs with fewer k-points, on the structure relaxed from parallel spins. With the two compared states relaxed and with the full k-points, this state lies 146 meV per Cu below parallel spins. The list leaves out further states, from +2.9 up. In the list, the states at −47, −45 and 0 are metals.", "Without a U, the gap in r²SCAN of a compound with moments on an open d shell can be several times too narrow."]}}